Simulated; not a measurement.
{"formula": "Gd3Au3Sb4", "space_group": "I-43d", "property": "band gap and magnetic moments under pressure", "method": {"name": "r²SCAN+rVV10, from cells of slightly less and more volume with the shape and atoms relaxed, at 0 K", "program": "dft", "known_error": "In our tests of r²SCAN on nine mostly stiff crystals without moments, the gap's dE/d ln V was on average 1.0 eV from the measured one and its dE/dP 7 meV per GPa, though a soft crystal's error per GPa can be many times that, and those tests say nothing of a magnet's slopes."}, "notes": ["The slopes leave out spin–orbit coupling, which can change them.", "The remaining notes are on the crystal's structure and ground state.", "Without spin–orbit coupling, a narrow gap in r²SCAN+rVV10 of a compound of Sb, Te, Hg or Tl can be too wide as well as too narrow.", "With spin–orbit coupling a gap in r²SCAN+rVV10 is usually too narrow, so it needn't be nearer the real one than the gap without.", "r²SCAN+rVV10 can choose the wrong magnetic order, or give one to a crystal that really has none."], "caution": "Some of these results are doubtful; see the notes after them.", "structure": {"cell": {"a": 9.905}, "sites": [["Gd", "12a", 0.375, 0, 0.25], ["Au", "12b", 0.875, 0, 0.25], ["Sb", "16c", 0.0871, 0.0871, 0.0871]], "relaxed_in": "r²SCAN+rVV10", "starting_structure": "a calculated one from the Materials Project"}, "values": {"gap_slope_with_pressure_meV_per_GPa": -3.5, "gap_slope_with_log_volume_eV": 0.31, "least_direct_gap_slope_with_log_volume_eV": -1.38, "log_moment_slope_with_log_volume": 0.02, "hydrostatic_bulk_modulus_GPa": 89.0}, "ground_state": {"method": "r²SCAN+rVV10", "program": "dft", "energy_above_hull_meV_per_atom": 0, "band_gap_eV": 0.74, "band_gap_with_spin_orbit_eV": 0.64, "magnetic_order": "antiferromagnetic"}, "notes_on_the_results": {"notes": ["With 2% less and more volume (steps of 0.02 in ln V), and the shape and atoms relaxed, in the same magnetic order, the pressure changes by +1.86 and −1.70 GPa, which is a bulk modulus of 89.0 GPa.", "The r²SCAN+rVV10 gap changes by −7 meV when squeezed and by +5 meV when stretched, so dE/d ln V is 0.31 eV and dE/dP is −3.5 meV per GPa.", "The least direct gap changes by +24 meV when squeezed and by −31 meV when stretched, so its dE/d ln V is −1.38 eV and its dE/dP is 15.5 meV per GPa.", "The integral of the spin density's size, which is 2.18 μB per atom, changes by −0.04% when squeezed and by +0.04% when stretched, so d ln m/d ln V is 0.02.", "A slope of under 1 eV in the volume is within the method's error, so even its sign is unsure.", "The remaining notes are on the crystal's structure and ground state.", "The ground state's band edges weren't searched for again with spin–orbit coupling, so its gap with that may be too wide."]}, "run_times": {"this_property": ["r²SCAN+rVV10 relaxation in a fixed cell, 7 runs (40 atoms, 54 k-points, spin-polarised): from 1.9 min (1 step) to 4.3 min (4 steps) on 16 vCPUs, summing to 23 min.", "r²SCAN+rVV10 single point with band energies, 3 runs (40 atoms, 54 k-points, bands at 83 k-points, spin-polarised): 6.7 to 8.5 min each on 16 vCPUs (AMD EPYC), summing to 23 min.", "Together these used 12 vCPU-hours."]}}